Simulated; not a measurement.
{"material": "amorphous Si₀.₇Y₀.₃O₁.₈₅ on InAlAs₂", "family": "amorphous insulators on silicon, germanium and other cubic channels", "design": {"channel": "InAlAs2", "host": "Si", "guest": "Y", "share": 0.3, "nitrogen": 0}, "what": "one cell of amorphous Si₀.₇Y₀.₃O₁.₈₅", "formula": "Y12O74Si28", "method": "Quenched from the melt with the learned potential PET-MAD, which also gave the vibrations, and relaxed with its cell in r²SCAN (our DFT code). The gap with vibrations is from one snapshot, so its difference from the gap at rest is noisy. A gap is at Γ. It passes over one filled level for every 20 anions, and up to as many empty ones that are spread over fewer than ten atoms. The optical permittivity is from r²SCAN in VASP.", "check_against_measurements": {"summary": "This method failed its check, against internal photoemission from one group on 12 channels and photoemission from seven groups on silicon. Between channels, a change in the insulator's conduction edge over the channel's valence edge was 0.68 eV off (root mean square), where 0.5 was allowed and predicting no change gives 0.70. A change of insulator was 0.69 eV off for electrons, against 0.64, and 0.87 for holes, against 0.92. Without silica, both were about twice as far off as predicting no change. Against internal photoemission, the conduction edges of insulators other than silica lay 0.5 eV too low on silicon, on average, and 0.5 eV too high on germanium. Barriers for holes were 0.7 eV too high on average, and Al₂O₃'s and HfO₂'s on silicon 0.9 to 2.3 eV too high. Nine of the alloy channels weren't compared, SiGe among them. The channel's gap, which the barrier for electrons subtracts, is unchecked, as are the density, the permittivity and the bonds.", "properties": {}}, "caveats": ["By our own rule, a cell is partly crystallised if its cations' strongest Bragg peak is over half a perfect crystal's. Glassy ones have 0.15 to 0.4 of it, and some lie between.", "The hybrid's gaps of these glasses can miss those of real films by about 2 eV either way. Silica's is 9.9 eV against a measured 8.9 (Afanas'ev and Stesmans, 2000)."], "quench_ps": 14.1, "partly_crystallised": false, "density_g_cm3": 3.215, "optical_permittivity_zz": 2.641, "gap_ev": {"r2scan": 5.362, "hse06": 6.444, "dielectric_dependent_pbe0": 8.456, "dielectric_dependent_pbe0_with_vibrations": 8.099}, "cations": {"Si": {"anions_around": 4.036, "median_bond_angstrom": 1.63}, "Y": {"anions_around": 6.583, "median_bond_angstrom": 2.317}}, "largest_force_left_ev_angstrom": 0.056, "structure_from_learned_potential": {"lattice_angstrom": [[11.707, 0.0, 0.0], [0.0, 11.707, 0.0], [0.0, 0.0, 11.707]], "sites_fractional": [["Si", 0.4508, 0.4497, 0.5839], ["O", 0.6848, 0.0907, 0.9936], ["O", 0.6644, 0.5187, 0.3095], ["O", 0.6852, 0.6721, 0.7372], ["O", 0.4829, 0.7629, 0.5639], ["O", 0.7798, 0.6141, 0.1346], ["Si", 0.8457, 0.2778, 0.2633], ["Si", 0.5826, 0.5786, 0.4049], ["O", 0.0275, 0.4059, 0.4223], ["Y", 0.9491, 0.0316, 0.5101], ["O", 0.1381, 0.664, 0.0413], ["O", 0.8828, 0.5816, 0.7367], ["Y", 0.4757, 0.1475, 0.8937], ["Y", 0.8281, 0.7331, 0.5812], ["O", 0.9638, 0.9678, 0.8697], ["O", 0.6012, 0.1862, 0.754], ["O", 0.5368, 0.5351, 0.9159], ["Y", 0.0231, 0.7833, 0.3629], ["O", 0.6998, 0.0777, 0.4397], ["O", 0.5391, 0.0801, 0.2691], ["Si", 0.5901, 0.8108, 0.4939], ["Si", 0.7518, 0.5619, 0.7783], ["O", 0.9078, 0.2418, 0.527], ["O", 0.9554, 0.6288, 0.4712], ["Si", 0.6359, 0.4528, 0.9573], ["Si", 0.1965, 0.6988, 0.167], ["O", 0.4017, 0.4544, 0.1755], ["O", 0.1408, 0.4034, 0.1803], ["O", 0.0409, 0.4821, 0.6287], ["O", 0.33, 0.6696, 0.1709], ["O", 0.3379, 0.1952, 0.26], ["O", 0.0651, 0.195, 0.8302], ["O", 0.5623, 0.504, 0.5186], ["O", 0.1202, 0.1978, 0.4713], ["Si", 0.6739, 0.9563, 0.9536], ["Y", 0.3172, 0.7174, 0.6151], ["O", 0.5658, 0.9001, 0.3931], ["O", 0.9536, 0.2055, 0.3205], ["O", 0.9661, 0.5126, 0.0467], ["Si", 0.0131, 0.2685, 0.4325], ["Si", 0.4299, 0.5826, 0.2094], ["O", 0.1839, 0.0075, 0.0105], ["Y", 0.2995, 0.3277, 0.0951], ["O", 0.7367, 0.9613, 0.2567], ["O", 0.3412, 0.8428, 0.9967], ["O", 0.0874, 0.9841, 0.6372], ["Si", 0.8042, 0.1438, 0.0445], ["Si", 0.8176, 0.9223, 0.1538], ["O", 0.2976, 0.9283, 0.5857], ["O", 0.3818, 0.7967, 0.7736], ["Si", 0.2936, 0.7876, 0.8795], ["Si", 0.1625, 0.911, 0.5459], ["Si", 0.9944, 0.4994, 0.7579], ["Y", 0.6664, 0.0736, 0.6198], ["O", 0.3728, 0.3824, 0.4975], ["Si", 0.8616, 0.5998, 0.0236], ["O", 0.5029, 0.3762, 0.6942], ["O", 0.11, 0.9496, 0.4232], ["Y", 0.3007, 0.2309, 0.437], ["Si", 0.4227, 0.1049, 0.1962], ["Si", 0.636, 0.0095, 0.3391], ["O", 0.2317, 0.4593, 0.9651], ["Si", 0.1747, 0.5784, 0.9375], ["O", 0.8921, 0.8643, 0.4661], ["O", 0.5511, 0.6259, 0.152], ["O", 0.9252, 0.8429, 0.1852], ["O", 0.7782, 0.2128, 0.1623], ["O", 0.74, 0.9298, 0.8306], ["O", 0.6956, 0.2793, 0.5981], ["O", 0.8787, 0.0335, 0.0889], ["O", 0.3301, 0.0688, 0.7694], ["O", 0.286, 0.6454, 0.8809], ["O", 0.1553, 0.7719, 0.5396], ["O", 0.6315, 0.3349, 0.8866], ["O", 0.1808, 0.84, 0.152], ["O", 0.656, 0.4357, 0.0927], ["Si", 0.631, 0.3234, 0.7344], ["O", 0.4581, 0.6042, 0.3475], ["O", 0.7611, 0.5356, 0.9235], ["Y", 0.3864, 0.4649, 0.8413], ["Y", 0.0248, 0.8462, 0.0016], ["O", 0.8588, 0.2129, 0.9391], ["O", 0.5452, 0.9404, 0.9129], ["O", 0.9521, 0.3866, 0.8238], ["O", 0.7633, 0.3092, 0.3714], ["O", 0.0851, 0.5705, 0.8328], ["O", 0.3738, 0.5425, 0.6557], ["O", 0.9043, 0.7128, 0.966], ["O", 0.9077, 0.3865, 0.2067], ["O", 0.4429, 0.1652, 0.0754], ["O", 0.5078, 0.9811, 0.6676], ["O", 0.3773, 0.3007, 0.9134], ["Si", 0.8718, 0.9388, 0.7709], ["Si", 0.7913, 0.3225, 0.5081], ["O", 0.3556, 0.9836, 0.174], ["O", 0.6777, 0.8614, 0.5895], ["O", 0.8472, 0.0368, 0.6727], ["O", 0.654, 0.6946, 0.443], ["Si", 0.0188, 0.4039, 0.1222], ["O", 0.7303, 0.8764, 0.0521], ["Si", 0.6642, 0.5494, 0.1742], ["Si", 0.2696, 0.9283, 0.0825], ["Y", 0.5678, 0.824, 0.7543], ["Si", 0.9808, 0.272, 0.9008], ["O", 0.8362, 0.4525, 0.5291], ["O", 0.9022, 0.8202, 0.7145], ["O", 0.1225, 0.6596, 0.2708], ["O", 0.3912, 0.1281, 0.5511], ["Si", 0.3804, 0.0304, 0.6449], ["O", 0.7084, 0.4433, 0.7284], ["O", 0.1672, 0.8351, 0.8546], ["Y", 0.1444, 0.0346, 0.8189], ["Si", 0.9684, 0.4983, 0.5088], ["O", 0.0329, 0.304, 0.0251]]}, "structure_after_r2scan": {"lattice_angstrom": [[11.59, 0.257, -0.48], [0.257, 12.012, 0.085], [-0.48, 0.085, 11.294]], "sites_fractional": [["Si", 0.446, 0.4554, 0.5769], ["O", 0.697, 0.1021, 0.9874], ["O", 0.6683, 0.5091, 0.333], ["O", 0.6631, 0.6711, 0.7584], ["O", 0.4761, 0.7785, 0.5373], ["O", 0.7899, 0.5894, 0.164], ["Si", 0.852, 0.2649, 0.2832], ["Si", 0.586, 0.5789, 0.4173], ["O", 0.0196, 0.3935, 0.4474], ["Y", 0.907, 0.0182, 0.4812], ["O", 0.1359, 0.6778, 0.0532], ["O", 0.8629, 0.5776, 0.7478], ["Y", 0.4311, 0.1429, 0.8699], ["Y", 0.8271, 0.7287, 0.5982], ["O", 0.9583, 0.9813, 0.8722], ["O", 0.5779, 0.1891, 0.7529], ["O", 0.5275, 0.5116, 0.9243], ["Y", 0.0071, 0.7676, 0.3623], ["O", 0.7107, 0.0675, 0.4447], ["O", 0.5634, 0.0857, 0.2541], ["Si", 0.5927, 0.8125, 0.4846], ["Si", 0.7333, 0.5572, 0.7922], ["O", 0.9177, 0.2404, 0.5651], ["O", 0.9477, 0.6154, 0.4789], ["Si", 0.6373, 0.4353, 0.9703], ["Si", 0.2173, 0.7377, 0.1642], ["O", 0.4019, 0.4575, 0.1743], ["O", 0.1602, 0.3764, 0.2322], ["O", 0.0382, 0.4829, 0.6562], ["O", 0.3428, 0.6791, 0.1518], ["O", 0.344, 0.1831, 0.2406], ["O", 0.0633, 0.2003, 0.8379], ["O", 0.5623, 0.5129, 0.5357], ["O", 0.1458, 0.2078, 0.502], ["Si", 0.6708, 0.977, 0.9453], ["Y", 0.314, 0.7137, 0.5554], ["O", 0.5843, 0.8964, 0.3724], ["O", 0.9564, 0.1882, 0.3588], ["O", 0.9813, 0.5024, 0.0833], ["Si", 0.0206, 0.2583, 0.4734], ["Si", 0.4341, 0.5817, 0.2029], ["O", 0.2637, 0.0361, 0.9592], ["Y", 0.3072, 0.3232, 0.0874], ["O", 0.7668, 0.961, 0.2648], ["O", 0.3644, 0.8342, 0.9648], ["O", 0.0688, 0.9879, 0.6179], ["Si", 0.8148, 0.1459, 0.0555], ["Si", 0.8352, 0.9237, 0.1502], ["O", 0.2794, 0.9465, 0.5366], ["O", 0.3614, 0.7815, 0.7382], ["Si", 0.2884, 0.7815, 0.8541], ["Si", 0.1412, 0.9209, 0.5232], ["Si", 0.9847, 0.5056, 0.7812], ["Y", 0.6434, 0.0777, 0.6223], ["O", 0.3812, 0.3912, 0.473], ["Si", 0.862, 0.5768, 0.0477], ["O", 0.4915, 0.3797, 0.6957], ["O", 0.0662, 0.9454, 0.3971], ["Y", 0.2883, 0.2583, 0.4016], ["Si", 0.4387, 0.1043, 0.1784], ["Si", 0.6536, 0.0043, 0.3311], ["O", 0.2278, 0.4697, 0.9779], ["Si", 0.1749, 0.5902, 0.9528], ["O", 0.8789, 0.8429, 0.4739], ["O", 0.5588, 0.6137, 0.154], ["O", 0.9336, 0.8284, 0.1779], ["O", 0.7805, 0.2029, 0.1784], ["O", 0.7263, 0.9514, 0.8172], ["O", 0.6972, 0.276, 0.614], ["O", 0.8937, 0.0356, 0.1014], ["O", 0.3023, 0.0827, 0.7209], ["O", 0.2764, 0.6466, 0.8805], ["O", 0.141, 0.7843, 0.5357], ["O", 0.6437, 0.3229, 0.8965], ["O", 0.2086, 0.8666, 0.1121], ["O", 0.6635, 0.4203, 0.1128], ["Si", 0.6228, 0.3203, 0.7437], ["O", 0.4594, 0.6088, 0.3475], ["O", 0.7569, 0.518, 0.9425], ["Y", 0.3698, 0.4683, 0.832], ["Y", 0.002, 0.8071, 0.9436], ["O", 0.8759, 0.226, 0.9672], ["O", 0.5382, 0.9613, 0.9046], ["O", 0.9573, 0.3964, 0.8535], ["O", 0.769, 0.302, 0.3869], ["O", 0.063, 0.5938, 0.8556], ["O", 0.3595, 0.5474, 0.6353], ["O", 0.8823, 0.6856, 0.9774], ["O", 0.9225, 0.358, 0.2198], ["O", 0.4513, 0.1761, 0.0602], ["O", 0.4874, 0.9834, 0.6509], ["O", 0.3523, 0.3065, 0.8943], ["Si", 0.8603, 0.9491, 0.7702], ["Si", 0.796, 0.3173, 0.5312], ["O", 0.398, 0.9775, 0.1506], ["O", 0.6725, 0.8574, 0.5973], ["O", 0.8351, 0.0322, 0.6582], ["O", 0.6582, 0.6914, 0.4526], ["Si", 0.0387, 0.3869, 0.1543], ["O", 0.7372, 0.8912, 0.0439], ["Si", 0.6707, 0.533, 0.1921], ["Si", 0.3089, 0.9335, 0.0456], ["Y", 0.5484, 0.8294, 0.7487], ["Si", 0.9936, 0.2759, 0.9208], ["O", 0.8314, 0.446, 0.5486], ["O", 0.8955, 0.8185, 0.7527], ["O", 0.1727, 0.7192, 0.2905], ["O", 0.3938, 0.1365, 0.5107], ["Si", 0.3616, 0.0426, 0.602], ["O", 0.6931, 0.4429, 0.7379], ["O", 0.1606, 0.8405, 0.8429], ["Y", 0.1339, 0.0415, 0.8001], ["Si", 0.9608, 0.4893, 0.5265], ["O", 0.0694, 0.3027, 0.0453]]}, "run_times": ["r²SCAN and HSE06 on the channel's crystal in our DFT code (8 atoms): 322 s on 16 vCPUs (Intel Xeon).", "melt, quench and vibrations of the glass with PET-MAD, 6 runs (114 atoms): 1,018 to 1,078 s each on 4 vCPUs (Intel Xeon).", "r²SCAN relaxation of the glass in our DFT code, 6 runs (114 atoms): 362 to 572 s each on 16 vCPUs (AMD EPYC, Intel Xeon).", "levels of the glass in our DFT code, once with HSE06 and twice with dielectric-dependent PBE0, 6 runs (114 atoms): 192 to 746 s each on 16 vCPUs (AMD EPYC, Intel Xeon).", "melt and quench of the insulator on the channel with PET-MAD, 10 runs (251 atoms): 737 to 5,309 s each on 16 vCPUs (AMD EPYC, Intel Xeon).", "r²SCAN relaxation of the stack in our DFT code, 10 runs (251 atoms): 177 to 470 s each on 16 vCPUs (AMD EPYC, Intel Xeon)."]}